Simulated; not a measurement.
{"formula": "Bi2ZnF12", "space_group": "P-1", "property": "electric field gradients and quadrupole couplings", "method": {"name": "r²SCAN+rVV10", "program": "dft", "known_error": "In our tests on 74 crystals, 83 quadrupole couplings of various elements lay typically 10% from the measured ones, and within 25% four times in five, though small ones can be far off."}, "notes": ["The gradients are for atoms at rest. Vzz is the tensor's principal value of largest size. A coupling is the size of eQVzz/h, for the isotope's tabulated quadrupole moment Q (Stone, IAEA, INDC(NDS)-0833, 2021, and for Bi arXiv:2503.19488). A site's number counts its element's sites in the structure's order. The gradients are calculated with harder PAW data than usual, which can change the gradients at elements other than Bi by about a tenth.", "Spin–orbit coupling is left out, which can move the gradients at and beside Bi. In our tests it moved some heavy elements' by next to nothing, and Bi's in Bi₂Se₃ by over half.", "The remaining notes are on the crystal's structure and ground state.", "The gap of a halide in r²SCAN+rVV10 is typically 25 to 35% too narrow, by our tests."], "structure": {"cell": {"a": 4.99, "b": 5.457, "c": 8.587, "alpha": 74.2, "beta": 89.67, "gamma": 63.41}, "sites": [["Bi", "2i", 0.2636, 0.518, 0.7262], ["Zn", "1a", 0, 0, 0], ["F", "2i", 0.0074, 0.2577, 0.127], ["F", "2i", 0.0521, 0.2469, 0.4632], ["F", "2i", 0.0594, 0.2593, 0.8004], ["F", "2i", 0.4497, 0.7513, 0.0583], ["F", "2i", 0.4444, 0.7496, 0.38], ["F", "2i", 0.4662, 0.7589, 0.7134]], "relaxed_in": "r²SCAN+rVV10", "starting_structure": "a guess, made by putting other elements into another crystal's structure, and relaxing or resizing it with learned potentials"}, "values": {"sites": {"Bi": {"Vzz_1e21_V_per_m2": 13.1, "asymmetry": 0.36, "Vzz_axis": "at 60° to its shortest bond (to F)", "isotope": "209Bi", "quadrupole_coupling_size_MHz": 134, "highest_NQR_line_MHz": 22.1}, "Zn": {"Vzz_1e21_V_per_m2": -1.22, "asymmetry": 0.73, "isotope": "67Zn", "quadrupole_coupling_size_MHz": 3.59, "highest_NQR_line_MHz": 0.994}, "F1": {"Vzz_1e21_V_per_m2": 16.6, "asymmetry": 0.21}, "F2": {"Vzz_1e21_V_per_m2": 22.0, "asymmetry": 0.03}, "F3": {"Vzz_1e21_V_per_m2": 17.5, "asymmetry": 0.17}, "F4": {"Vzz_1e21_V_per_m2": 15.7, "asymmetry": 0.27}, "F5": {"Vzz_1e21_V_per_m2": 20.7, "asymmetry": 0.03}, "F6": {"Vzz_1e21_V_per_m2": 21.0, "asymmetry": 0.03}}}, "ground_state": {"method": "r²SCAN+rVV10", "program": "dft", "energy_above_hull_meV_per_atom": 0, "magnetic_order": "none"}, "notes_on_the_results": {"notes": ["By Löwdin's projections, Bi's p orbital along the axis of Vzz holds 0.45 electrons, and the two across it 0.45 each on average. These counts move charge from anions to cations, so they compare only between sites with like neighbours, and to about 0.03 electron. In our tests an imbalance of under 0.2 electron followed the gradient poorly."]}, "run_times": {"this_property": ["r²SCAN+rVV10 single point with electric field gradients (15 atoms, 224 k-points, 800 eV cutoff): 51 s on 16 vCPUs (AMD EPYC).", "r²SCAN+rVV10 single point (15 atoms, 224 k-points): 14 s on 16 vCPUs (AMD EPYC).", "Together these used 17 vCPU-minutes."]}}